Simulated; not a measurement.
{"step": "CH3OH* → CH3* + OH*", "face": "Pt(111)", "about": "Part of a network of reactions for the thermal atomic layer deposition of Pt on itself. The slab was cut from the crystal at rev-vdW-DF2's lattice (a = 3.954 Å), and is 6.8 Å thick, with its lowest 50% of atoms held. In rev-vdW-DF2's tests of this slab with Cl, CO and an adatom, a finer k-mesh than the energies' moved an energy of adsorption by up to 0.02 eV (1.5%), a wider cell (where the site was the same) by 0.03 eV (1.7%), and more held layers by 0.04 eV (2.7%), where the percentages are of those energies' mean size.", "method": "Plane-wave PAW DFT in our DFT code. rev-vdW-DF2 made the structures and vibrations, from starts that learned potentials proposed, and r²SCAN+rVV10, optB88-vdW and RPBE are single points on those structures. optB88-vdW is close kin to rev-vdW-DF2, so their agreement shows little, and RPBE has no dispersion, so it binds large fragments too weakly. A star marks what is adsorbed. Each fragment is alone in its cell on a clean face, where a film that grows is crowded and rough. Energies are electronic, with no zero-point energy unless they say so. The slab is Pt76, with its lowest 38 atoms held, in a cell of 1.29 nm² by 25 Å, with a dipole correction. Its k-mesh is 2×2 shifted for structures and 3×3 shifted for energies, which are extrapolated from a Gaussian smearing of 0.2 eV. Each energy had a search for lower electronic states. rev-vdW-DF2's also tested for a magnet, and the other methods have spin only where it found one. Reactants and products are each at their lowest found, and apart, from runs that aren't among those timed here.", "search": "The learned potential PET-MAD began 36 scans and 80 guesses with the bonds half made, and refined the lowest.", "known_errors": ["Against 9 binding energies of H, O and small molecules on Ru, Rh and Ir, derived from measurements, the mean absolute error was 0.33 eV (29% of the mean size) in rev-vdW-DF2, 0.49 (43%) in r²SCAN+rVV10, 0.33 (29%) in optB88-vdW and 0.29 (25%) in RPBE. In rev-vdW-DF2, all of them were too strong. RPBE's error is mostly that of NH₃ and two alkanes, which it binds too weakly or not at all. In rev-vdW-DF2, 7 differences between them of over 0.2 eV (0.61 on average) were 25% off, and 100% had the right sign. So rev-vdW-DF2 missed our pass mark (0.2 eV and 25%, with differences under 50% off and 85% right in sign). Trends between faces are barely tested. No measured case had a halogen, a precursor or a large ligand, or was on Mo or a compound.", "A random 162 steps were searched again on PET-MAD alone, about three times as hard and from another seed. In rev-vdW-DF2 its top was over 0.1 eV lower (about 14% of a typical barrier) in 24, and that much higher in 11. Only 10 of the lower ones were converged saddles that lead to the products, and those were at most 0.5 eV lower.", "As a test of the program alone, VASP made r²SCAN+rVV10 single points on the same structures for 1099 steps of smaller fragments without spin. Its barriers differed from our DFT code's by a mean 0.004 eV (0.6% of their mean size), and by at most 0.03."], "outcome": "Its barrier is unknown, which doesn't show that the step is slow. The search with the potential found no path from these reactants to these products.", "reaction_energy_eV": {"rev-vdW-DF2": 0.23, "r²SCAN+rVV10": 0.08, "optB88-vdW": 0.25, "RPBE": 0.41, "range": "0.33 eV, 136% of their mean size (0.17 eV without RPBE)", "signs": "agree"}, "run_times": ["a search for a fragment's poses with the learned potential PET-MAD (82 atoms): 348 s on 16 vCPUs (Intel Xeon).", "a search for a step's saddles with the learned potential PET-MAD (82 atoms): 5,205 s on 16 vCPUs (Intel Xeon)."]}